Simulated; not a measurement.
{"material": "amorphous La₁O₁.₀₉N₀.₂₇ on monolayer MoTe₂", "family": "amorphous insulators on monolayer channels", "design": {"channel": "MoTe2", "host": "La", "guest": "La", "share": 0.5, "nitrogen": 0.2}, "what": "one periodic stack of amorphous La₁O₁.₀₉N₀.₂₇ and monolayer MoTe₂, with two interfaces", "formula": "La53Mo12H8N15O61Te24", "method": "A stack is periodic, with one perfect trigonal prismatic sheet of 12 formula units between the two faces of a film of the insulator. The film was melted and quenched alone by the learned potential PET-MAD, with every mass set to 25 u, and four hydrogens on each face, which extra anions balance (two H₂O in an oxide). Restraints kept it within 21 Å, the anions apart, and each hydrogen on an anion near its face. That potential, with D3's dispersion, laid the sheet on the film and set the stack's height. Then r²SCAN+rVV10 relaxed its atoms for up to about eight steps at Γ, and r²SCAN at one other k-point lined up the sheet and the film's middle by the potentials at their atoms. The insulator's edges are medians over 6 cells of the glass alone, which PET-MAD quenched and r²SCAN relaxed. They are from PBE0 with 1/ε∞ of exact exchange, in one snapshot of PET-MAD's zero-point and 300 K vibrations. The sheet is cut from the 2H crystal, as r²SCAN+rVV10 relaxes that. Its edges are the free sheet's in HSE06, each moved as spin–orbit coupling moves r²SCAN's. The code is our DFT code, but for the crystal, the spin–orbit shifts and the glass's ε∞, which are VASP's.", "check_against_measurements": {"summary": "This method failed its check, against 20 barriers for holes by photoemission on MoS₂ and WS₂ of one or more layers. A change of insulator was 1.31 eV off (root mean square), where 0.5 was allowed and predicting no change gives 1.28. The values were 1.0 eV off, and the worst, one each of TiO₂ and ZnO, 2.5 eV. Three changes of channel on silica were 0.95 eV off, against 0.57. Six conduction edges by internal photoemission were from 0.4 eV too low to 1.4 eV too high. These figures are from before hydrogen was tethered to the anions in the melt. The channel's gap, which the barrier for electrons subtracts, is unchecked, as are the density, the permittivity and the bonds.", "properties": {}}, "caveats": ["The barriers rest on the dipoles of the film's faces, which the potential and the assumed amount of hydrogen set, and the standard errors leave that out. The potential feels no long-range field, and nothing keeps a film unpolarised. So a stack's barriers are for the film's middle, between faces whose own can differ by 2 eV. An insulator that is grown on a sheet may meet it quite differently, and its screening of the sheet's gap isn't included.", "A stack has a gap if r²SCAN gives it over 0.3 eV at its one k-point. The others are averaged in, and the mean is unsound if they are the majority.", "By our own rule, a cell is partly crystallised if its cations' strongest Bragg peak is over half a perfect crystal's. Glassy ones have 0.15 to 0.4 of it, and some lie between.", "The hybrid's gaps of these glasses can miss those of real films by about 2 eV either way. Silica's is 9.9 eV against a measured 8.9 (Afanas'ev and Stesmans, 2000).", "The quick quench leaves defects in some films, such as molecules of water, or silicon with under four anions."], "this_stack": {"electron_barrier_ev": null, "hole_barrier_ev": null, "r2scan_gap_at_one_k_point_ev": 0.013}, "mean_of_all_stacks": {"electron_barrier_ev": null, "hole_barrier_ev": null, "percent_with_a_gap": 0.0}, "partly_crystallised": false, "strongest_bragg_peak_of_the_cations": 0.325, "closest_pair_across_without_hydrogen": {"atoms": "Te–O", "angstrom": 3.2}, "hydrogens_on_no_anion": 0, "oxygens_with_two_or_more_hydrogens": 0, "quench_ps": 15.3, "structure_from_learned_potential": {"lattice_angstrom": [[12.271, 0.0, 0.0], [-6.135, 10.627, 0.0], [0.0, 0.0, 27.144]], "sites_fractional": [["Mo", 0.1927, 0.6815, 0.0682], ["Te", 0.8568, 0.3442, 0.0026], ["Te", 0.8584, 0.3432, 0.1368], ["Mo", 0.3588, 0.0116, 0.0706], ["Te", 0.0208, 0.6762, 0.0053], ["Te", 0.0241, 0.676, 0.1355], ["Mo", 0.188, 0.1796, 0.0692], ["Te", 0.8578, 0.843, 0.0015], ["Te", 0.8569, 0.8465, 0.137], ["Mo", 0.3607, 0.5114, 0.0673], ["Te", 0.0243, 0.1792, 0.001], ["Te", 0.0223, 0.1799, 0.134], ["Mo", 0.5203, 0.8416, 0.0676], ["Te", 0.1908, 0.5124, 0.0017], ["Te", 0.1929, 0.5118, 0.1309], ["Mo", 0.5229, 0.3429, 0.0711], ["Te", 0.1897, 0.0109, 0.0065], ["Te", 0.188, 0.0121, 0.1352], ["Mo", 0.6912, 0.6822, 0.0696], ["Te", 0.3571, 0.3406, 0.0035], ["Te", 0.3549, 0.3446, 0.1354], ["Mo", 0.8609, 0.0109, 0.0676], ["Te", 0.5258, 0.6786, 0.0011], ["Te", 0.5218, 0.6773, 0.1344], ["Mo", 0.6927, 0.1797, 0.0696], ["Te", 0.3564, 0.8469, 0.0015], ["Te", 0.358, 0.8437, 0.1353], ["Mo", 0.8545, 0.5068, 0.0706], ["Te", 0.5251, 0.1777, 0.0051], ["Te", 0.5261, 0.1776, 0.1371], ["Mo", 0.0193, 0.8427, 0.0704], ["Te", 0.6885, 0.5121, 0.0056], ["Te", 0.6896, 0.5129, 0.1363], ["Mo", 0.0214, 0.3433, 0.0678], ["Te", 0.6905, 0.0112, 0.0029], ["Te", 0.6915, 0.0073, 0.132], ["N", 0.0322, 0.8151, 0.5395], ["N", 0.6643, 0.2204, 0.798], ["La", 0.6229, 0.9763, 0.8031], ["O", 0.263, 0.7646, 0.2956], ["O", 0.109, 0.0749, 0.8819], ["La", 0.6944, 0.8446, 0.5845], ["O", 0.31, 0.8796, 0.595], ["O", 0.9461, 0.7344, 0.2865], ["La", 0.1064, 0.0525, 0.705], ["La", 0.3202, 0.9529, 0.6738], ["La", 0.4117, 0.099, 0.7928], ["La", 0.9543, 0.3703, 0.3966], ["La", 0.27, 0.6783, 0.5853], ["O", 0.751, 0.6733, 0.5851], ["La", 0.3378, 0.1503, 0.3402], ["La", 0.165, 0.9145, 0.887], ["O", 0.5914, 0.5497, 0.7494], ["La", 0.4628, 0.7783, 0.4789], ["La", 0.7673, 0.8647, 0.7169], ["La", 0.6626, 0.1896, 0.7052], ["O", 0.49, 0.8134, 0.5648], ["O", 0.1055, 0.243, 0.6863], ["O", 0.6087, 0.0047, 0.4837], ["La", 0.234, 0.3871, 0.6219], ["O", 0.5025, 0.0957, 0.3253], ["La", 0.529, 0.024, 0.5665], ["N", 0.1231, 0.9865, 0.3516], ["La", 0.3668, 0.4537, 0.3888], ["O", 0.6836, 0.8221, 0.7986], ["O", 0.5142, 0.1149, 0.6396], ["La", 0.8731, 0.6023, 0.8913], ["O", 0.1006, 0.6988, 0.8866], ["La", 0.028, 0.5982, 0.2724], ["La", 0.1492, 0.5772, 0.8372], ["La", 0.5316, 0.3428, 0.8922], ["La", 0.087, 0.0654, 0.5593], ["O", 0.9507, 0.7989, 0.855], ["N", 0.6526, 0.0828, 0.249], ["O", 0.207, 0.0577, 0.6272], ["O", 0.0266, 0.6113, 0.6031], ["La", 0.2601, 0.6955, 0.3723], ["La", 0.836, 0.122, 0.5044], ["N", 0.7071, 0.5944, 0.3578], ["O", 0.3342, 0.4917, 0.7774], ["La", 0.3382, 0.6528, 0.7296], ["N", 0.0357, 0.2465, 0.5645], ["O", 0.402, 0.4607, 0.8895], ["O", 0.1263, 0.4751, 0.2486], ["O", 0.7239, 0.374, 0.9065], ["O", 0.6015, 0.3474, 0.7064], ["O", 0.0826, 0.1524, 0.7854], ["O", 0.905, 0.263, 0.3166], ["O", 0.6672, 0.5316, 0.8505], ["O", 0.8697, 0.8554, 0.4151], ["O", 0.8105, 0.4727, 0.2662], ["La", 0.6667, 0.7744, 0.3806], ["O", 0.4393, 0.674, 0.4], ["N", 0.1511, 0.6329, 0.7572], ["O", 0.9092, 0.5101, 0.8249], ["O", 0.6184, 0.7274, 0.4991], ["La", 0.819, 0.2882, 0.8608], ["La", 0.3955, 0.3573, 0.7331], ["N", 0.4334, 0.4187, 0.6476], ["La", 0.9456, 0.7307, 0.378], ["O", 0.2346, 0.2827, 0.436], ["La", 0.9206, 0.9663, 0.8342], ["O", 0.1078, 0.845, 0.6928], ["O", 0.4751, 0.2161, 0.4112], ["O", 0.3111, 0.3246, 0.3207], ["La", 0.3789, 0.2365, 0.4819], ["O", 0.4743, 0.9762, 0.7391], ["La", 0.6717, 0.4423, 0.4199], ["La", 0.7198, 0.2725, 0.2978], ["O", 0.1698, 0.0471, 0.4795], ["La", 0.0716, 0.9522, 0.2689], ["O", 0.6238, 0.7363, 0.6615], ["O", 0.2133, 0.9279, 0.8071], ["O", 0.3194, 0.5294, 0.5436], ["O", 0.0512, 0.3545, 0.8354], ["La", 0.7219, 0.4569, 0.7736], ["N", 0.8782, 0.9694, 0.5255], ["La", 0.0505, 0.0657, 0.4188], ["O", 0.2836, 0.2756, 0.5526], ["La", 0.8375, 0.7667, 0.4977], ["La", 0.0309, 0.7546, 0.7696], ["O", 0.7819, 0.0591, 0.7383], ["N", 0.8663, 0.6041, 0.4522], ["O", 0.7254, 0.8043, 0.298], ["O", 0.2078, 0.6905, 0.5014], ["N", 0.2971, 0.0524, 0.2566], ["O", 0.6696, 0.9676, 0.3669], ["O", 0.9625, 0.1947, 0.4333], ["N", 0.2296, 0.5655, 0.6599], ["O", 0.1773, 0.4573, 0.3695], ["N", 0.7873, 0.0706, 0.861], ["La", 0.4212, 0.9558, 0.2622], ["O", 0.9455, 0.8925, 0.7567], ["La", 0.2025, 0.2722, 0.8502], ["La", 0.4211, 0.2339, 0.608], ["O", 0.4167, 0.7463, 0.8322], ["O", 0.7374, 0.2974, 0.3856], ["La", 0.6509, 0.5549, 0.6614], ["O", 0.9856, 0.4055, 0.4816], ["N", 0.8856, 0.3113, 0.6895], ["O", 0.4044, 0.2869, 0.8198], ["O", 0.0357, 0.5951, 0.3566], ["La", 0.5155, 0.525, 0.5386], ["O", 0.8605, 0.6016, 0.711], ["N", 0.0007, 0.1009, 0.2644], ["La", 0.9784, 0.7716, 0.6196], ["O", 0.9148, 0.9647, 0.6477], ["O", 0.3668, 0.8771, 0.4244], ["La", 0.0146, 0.5298, 0.6822], ["La", 0.2322, 0.8998, 0.5028], ["La", 0.984, 0.2583, 0.7549], ["La", 0.7819, 0.0201, 0.2936], ["O", 0.3264, 0.1345, 0.7217], ["La", 0.9849, 0.5766, 0.5155], ["La", 0.1535, 0.369, 0.4965], ["O", 0.502, 0.4624, 0.4557], ["O", 0.4005, 0.0893, 0.5296], ["La", 0.5394, 0.6138, 0.8213], ["La", 0.5606, 0.0691, 0.4061], ["La", 0.9092, 0.1659, 0.6353], ["O", 0.4079, 0.094, 0.8862], ["La", 0.1188, 0.3135, 0.2969], ["O", 0.5538, 0.3661, 0.5474], ["O", 0.7294, 0.0578, 0.5892], ["La", 0.7301, 0.6198, 0.2756], ["H", 0.3289, 0.1184, 0.2292], ["H", 0.1836, 0.5089, 0.221], ["H", 0.9881, 0.1139, 0.2278], ["H", 0.6887, 0.1056, 0.2142], ["H", 0.7971, 0.059, 0.8979], ["H", 0.4199, 0.7672, 0.8666], ["H", 0.3975, 0.499, 0.9198], ["H", 0.4532, 0.0694, 0.9081]]}, "structure_after_r2scan": {"lattice_angstrom": [[12.271, 0.0, 0.0], [-6.135, 10.627, 0.0], [0.0, 0.0, 27.144]], "sites_fractional": [["Mo", 0.2124, 0.6989, 0.07], ["Te", 0.8807, 0.3537, 0.0011], ["Te", 0.8822, 0.3525, 0.1423], ["Mo", 0.393, 0.0227, 0.0723], ["Te", 0.0415, 0.6847, 0.0045], ["Te", 0.0456, 0.6854, 0.1397], ["Mo", 0.2119, 0.2009, 0.0708], ["Te", 0.8806, 0.8541, 0.0002], ["Te", 0.8791, 0.8563, 0.1418], ["Mo", 0.3968, 0.5213, 0.0691], ["Te", 0.0471, 0.1894, 0.0011], ["Te", 0.0466, 0.1894, 0.1389], ["Mo", 0.5313, 0.8337, 0.07], ["Te", 0.2137, 0.521, 0.0081], ["Te", 0.2169, 0.5217, 0.1293], ["Mo", 0.5304, 0.3363, 0.0723], ["Te", 0.2107, 0.0194, 0.0124], ["Te", 0.2088, 0.0207, 0.1321], ["Mo", 0.7113, 0.7097, 0.0712], ["Te", 0.3796, 0.3493, 0.0031], ["Te", 0.3791, 0.3551, 0.1397], ["Mo", 0.8988, 0.0194, 0.0699], ["Te", 0.5468, 0.6882, 0.9994], ["Te", 0.5427, 0.6853, 0.1409], ["Mo", 0.715, 0.2081, 0.0718], ["Te", 0.3795, 0.856, 0.0022], ["Te", 0.3794, 0.8522, 0.1384], ["Mo", 0.891, 0.5131, 0.0724], ["Te", 0.5467, 0.1862, 0.0033], ["Te", 0.546, 0.1869, 0.1422], ["Mo", 0.0271, 0.8393, 0.0721], ["Te", 0.7116, 0.5233, 0.0131], ["Te", 0.7117, 0.5232, 0.1318], ["Mo", 0.0329, 0.3411, 0.0705], ["Te", 0.7142, 0.0221, 0.0111], ["Te", 0.7151, 0.0188, 0.1285], ["N", 0.0235, 0.8151, 0.5416], ["N", 0.6683, 0.2351, 0.7972], ["La", 0.6242, 0.9777, 0.8027], ["O", 0.2461, 0.7418, 0.2949], ["O", 0.1135, 0.0891, 0.8822], ["La", 0.6857, 0.8395, 0.5847], ["O", 0.3037, 0.8713, 0.5973], ["O", 0.939, 0.7223, 0.2855], ["La", 0.1028, 0.0513, 0.7059], ["La", 0.3155, 0.9473, 0.6762], ["La", 0.4135, 0.1057, 0.7931], ["La", 0.9428, 0.361, 0.395], ["La", 0.2579, 0.6695, 0.5828], ["O", 0.7405, 0.6699, 0.5834], ["La", 0.3256, 0.1388, 0.3383], ["La", 0.1671, 0.9265, 0.8873], ["O", 0.5882, 0.5603, 0.7476], ["La", 0.4611, 0.7762, 0.4773], ["La", 0.7602, 0.8508, 0.7188], ["La", 0.6581, 0.193, 0.7044], ["O", 0.4806, 0.8059, 0.5631], ["O", 0.0967, 0.2373, 0.6845], ["O", 0.6015, 0.0043, 0.4837], ["La", 0.2254, 0.3791, 0.6209], ["O", 0.489, 0.0845, 0.3245], ["La", 0.5173, 0.0151, 0.5668], ["N", 0.11, 0.9714, 0.3496], ["La", 0.3571, 0.4429, 0.3877], ["O", 0.6797, 0.8233, 0.8004], ["O", 0.5078, 0.1106, 0.6401], ["La", 0.877, 0.6113, 0.8908], ["O", 0.1049, 0.708, 0.8848], ["La", 0.0149, 0.5778, 0.2749], ["La", 0.1606, 0.5901, 0.8349], ["La", 0.5375, 0.3504, 0.8913], ["La", 0.0863, 0.0602, 0.5584], ["O", 0.9536, 0.8112, 0.8594], ["N", 0.6372, 0.0652, 0.2469], ["O", 0.2043, 0.0598, 0.6278], ["O", 0.0163, 0.603, 0.6026], ["La", 0.2483, 0.6836, 0.374], ["La", 0.8277, 0.1286, 0.5026], ["N", 0.6943, 0.5845, 0.3557], ["O", 0.3258, 0.4873, 0.7797], ["La", 0.3395, 0.6466, 0.7244], ["N", 0.0177, 0.2285, 0.5621], ["O", 0.4039, 0.4643, 0.8915], ["O", 0.1289, 0.4757, 0.242], ["O", 0.7322, 0.3834, 0.9091], ["O", 0.5947, 0.3499, 0.7043], ["O", 0.0874, 0.1599, 0.7846], ["O", 0.9013, 0.2779, 0.311], ["O", 0.6706, 0.5397, 0.8511], ["O", 0.861, 0.8499, 0.4128], ["O", 0.7931, 0.4604, 0.264], ["La", 0.6561, 0.7628, 0.38], ["O", 0.4272, 0.6614, 0.3995], ["N", 0.1604, 0.6422, 0.7546], ["O", 0.909, 0.5251, 0.8217], ["O", 0.6154, 0.7259, 0.4963], ["La", 0.8223, 0.2987, 0.8575], ["La", 0.392, 0.3572, 0.7327], ["N", 0.4226, 0.4173, 0.6474], ["La", 0.9417, 0.7291, 0.3763], ["O", 0.2226, 0.2765, 0.4366], ["La", 0.9249, 0.9765, 0.8341], ["O", 0.1031, 0.845, 0.6936], ["O", 0.4623, 0.2104, 0.4083], ["O", 0.2959, 0.3114, 0.3195], ["La", 0.3709, 0.2283, 0.4815], ["O", 0.4781, 0.9853, 0.741], ["La", 0.6632, 0.4358, 0.417], ["La", 0.7043, 0.2616, 0.2957], ["O", 0.1617, 0.0374, 0.4768], ["La", 0.0586, 0.9418, 0.2683], ["O", 0.6135, 0.7347, 0.6605], ["O", 0.2119, 0.9343, 0.8076], ["O", 0.3103, 0.5247, 0.5403], ["O", 0.0544, 0.3641, 0.8345], ["La", 0.7191, 0.465, 0.7717], ["N", 0.8785, 0.9718, 0.5224], ["La", 0.0395, 0.0599, 0.4173], ["O", 0.2757, 0.2752, 0.55], ["La", 0.8346, 0.769, 0.4958], ["La", 0.0321, 0.7581, 0.7713], ["O", 0.78, 0.0524, 0.7377], ["N", 0.8532, 0.604, 0.4544], ["O", 0.7212, 0.8013, 0.2971], ["O", 0.1796, 0.6704, 0.5003], ["N", 0.284, 0.0354, 0.2536], ["O", 0.652, 0.9546, 0.3659], ["O", 0.9446, 0.1819, 0.428], ["N", 0.2219, 0.5576, 0.6583], ["O", 0.1673, 0.4483, 0.3682], ["N", 0.7918, 0.0813, 0.8594], ["La", 0.4067, 0.938, 0.2646], ["O", 0.9436, 0.893, 0.7585], ["La", 0.2055, 0.2875, 0.8477], ["La", 0.4169, 0.2315, 0.61], ["O", 0.4156, 0.7442, 0.8365], ["O", 0.7248, 0.2862, 0.3837], ["La", 0.6419, 0.5526, 0.659], ["O", 0.9542, 0.3791, 0.4839], ["N", 0.8819, 0.3113, 0.6887], ["O", 0.4179, 0.3005, 0.8182], ["O", 0.0215, 0.5837, 0.3593], ["La", 0.5081, 0.5208, 0.536], ["O", 0.8539, 0.607, 0.708], ["N", 0.99, 0.095, 0.2672], ["La", 0.9695, 0.768, 0.6211], ["O", 0.9037, 0.9535, 0.6479], ["O", 0.3566, 0.8664, 0.425], ["La", 0.0125, 0.531, 0.6824], ["La", 0.2191, 0.8883, 0.5025], ["La", 0.9783, 0.2569, 0.754], ["La", 0.7705, 0.0112, 0.2952], ["O", 0.3249, 0.1352, 0.7221], ["La", 0.9633, 0.5586, 0.5174], ["La", 0.1449, 0.3621, 0.4959], ["O", 0.4949, 0.4541, 0.4538], ["O", 0.3875, 0.0801, 0.5298], ["La", 0.5343, 0.6147, 0.8218], ["La", 0.5491, 0.0626, 0.4057], ["La", 0.8976, 0.1556, 0.6362], ["O", 0.4089, 0.1022, 0.887], ["La", 0.1119, 0.3117, 0.2934], ["O", 0.5458, 0.3615, 0.5483], ["O", 0.7212, 0.053, 0.5879], ["La", 0.7238, 0.6132, 0.2741], ["H", 0.3169, 0.1113, 0.2302], ["H", 0.2098, 0.5397, 0.2298], ["H", 0.9691, 0.108, 0.2315], ["H", 0.6833, 0.0875, 0.2137], ["H", 0.8249, 0.0931, 0.8951], ["H", 0.4218, 0.7727, 0.8702], ["H", 0.3971, 0.5054, 0.9207], ["H", 0.4557, 0.0765, 0.9079]]}, "definitions": "The barrier for holes is the channel's valence edge less the insulator's, and that for electrons is the insulator's conduction edge less the channel's. By our own rule, the glass's valence edge passes over one filled level for every 20 anions, which in oxides usually puts it 0.2 to 0.7 eV under the highest, and with nitrogen can put it further. Its conduction edge passes over up to as many empty levels that are spread over fewer than ten atoms.", "notes_on_the_results": {"why_null": "Most of this design's stacks have no gap, so charge can cross their interfaces and pin the line-up. The mean barriers are left null, as are those of each stack with no gap."}, "run_times": ["r²SCAN and HSE06 on the channel in our DFT code, 2 runs (3 to 12 atoms): 17 to 235 s each on 16 vCPUs (AMD EPYC, Intel Xeon).", "melt, quench and vibrations of the glass with PET-MAD, 6 runs (92 atoms): 1,346 to 2,414 s each on 4 vCPUs (AMD EPYC).", "r²SCAN relaxation of the glass in our DFT code, 6 runs (92 atoms): 142 to 926 s each on 16 vCPUs (AMD EPYC, Intel Xeon).", "levels of the glass in our DFT code, once with HSE06 and twice with dielectric-dependent PBE0, 6 runs (92 atoms): 283 to 610 s each on 16 vCPUs (AMD EPYC, Intel Xeon).", "melt and quench of the film with PET-MAD, 16 runs (137 atoms): 1,112 to 4,088 s each on 4 vCPUs (AMD EPYC, Intel Xeon).", "relaxation of the sheet on the film with PET-MAD and D3, 16 runs (173 atoms): 159 to 730 s each on 4 vCPUs (AMD EPYC).", "r²SCAN+rVV10 relaxation of the stack in our DFT code, 16 runs (173 atoms): 170 to 827 s each on 16 vCPUs (AMD EPYC, Intel Xeon)."]}